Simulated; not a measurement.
{"material": "Pm-3m LuMg(100) on I4₁md TaP(001)", "family": "joints between two conductors", "design": {"substrate": "TaP", "film": "LuMg", "fit": 1}, "method": "One abrupt interface between two stoichiometric slabs in vacuum, at 0 K, with the film strained to the substrate. Indices are on the axes of each space group's standard setting. Each crystal was relaxed beforehand in r²SCAN+rVV10 in VASP. The learned potential PET-MAD ranked its faces and endings, and with D3 chose the arrangement, and but for magnetic metals and some other magnets set the film's thinning and inner displacements and each slab's far face, which DFT holds as they are. On earlier builds of our DFT code (PAW, 480 eV, dipole correction), r²SCAN+rVV10 first relaxed up to 6 Å on each side of the interface, and the same atoms of each slab alone, for up to three pairs of endings. The reported pair is the one that then had the highest work of separation less the cost of its two cuts, which is the potential's less what the bare slabs gain in DFT. The (001) of TaP is cut with its metal outermost. Wherever its bare slab's outer plane isn't yet wholly of P, the method starts that slab again with its outer bilayer slid and turned over, so that each Ta lies over an atom of P in the next bilayer, and each P over one of Ta. The film is then joined to the substrate again. PET-MAD, with D3, tries 48 placings of the two relaxed slabs as rigid bodies, and r²SCAN+rVV10 relaxes the best. That cell ends 0.73 J/m² below the first, so it's reported, and its positions from the learned potential are that placing's. In the reported joined cell, TaP's outer plane is wholly of P. The other bare slab is the search's own, and may not be its lowest.", "check_against_measurements": {"summary": "The works were compared with published values for 30 pairs. The 6 pairs of solid elements, whose values rest on estimated surface energies, were 0.27 J/m² off (root mean square), but the 24 of a metal on a carbide, nitride or boride, mostly measured as liquid drops and then raised by 28% (the median by which the solid metals' calculated surface energies exceed their liquids' measured surface tensions), were 1.3 J/m² too high on average, and their differences hardly beat predicting none (1.15 against 1.26 J/m²). The work functions of 41 faces, nearly all of elements, were 0.31 eV off, and 0.11 eV too low on average. Works between other compounds, and the distance, are unchecked. About a fifth of the library was added after this comparison: most of its magnets, ordered alloys and semimetals, every crystal of over 24 atoms, and those with Pr, Nd or a noble gas.", "properties": {"work of separation": {"bar": "missed, with an error in a change of 1.18 J/m², against a bar of 0.45 and 1.44 for predicting no change", "least_change_taken_as_resolved": "1.45 J/m²"}, "contact potential": {"bar": "missed, with an error in a change of 0.41 eV, against a bar of 0.30 and 0.82 for predicting no change", "least_change_taken_as_resolved": "0.45 eV"}}}, "warnings": ["Nothing tests how far the two crystals would react in time, or whether this interface could be grown. Other faces, endings or oxygen contents can give very different values."], "caution": "Some of these results are doubtful; see the notes after them.", "substrate": {"formula": "TaP", "space_group": "I4_1md", "lattice_lengths_A": [3.318, 3.318, 11.35], "face": "(001)", "cells_in_the_ending": 1, "outer_planes_before_relaxing": "Ta, P at 0.9 Å, Ta at 2.8 Å", "on_the_relaxed_bare_face": "each element's outermost atom lies at a depth of 0.0 Å for P and 0.9 Å for Ta", "bare_work_function_eV": 4.43}, "film": {"formula": "LuMg", "space_group": "Pm-3m", "lattice_lengths_A": [3.71, 3.71, 3.71], "face": "(100)", "cells_in_the_ending": 1, "outer_planes_before_relaxing": "Lu, Mg at 1.9 Å", "on_the_relaxed_bare_face": "each element's outermost atom lies at a depth of 0.0 Å for Lu and 1.8 Å for Mg", "note": "The lattice lengths are the unstrained crystal's, and the bare levels the strained film's.", "bare_work_function_eV": 3.21}, "fit": "4 cells of LuMg(100) on 5 of TaP(001), with [001] along [2-10], in 55.0 Å² and 82 atoms; the film is strained by +0.0% and +0.0% in the plane and +0.1% along its normal", "values": {"work_of_separation_J_per_m2": 2.8, "shortest_distance_across_A": 2.6, "contact_potential_eV": -1.22}, "standard_errors": {}, "definitions": {"work_of_separation_J_per_m2": "The energy to part the interface into two relaxed slabs, with the film still strained.", "shortest_distance_across_A": "The shortest distance between an atom of the substrate and one of the film.", "contact_potential_eV": "The film's work function less the substrate's, on the bare faces that join."}, "search": ["the learned potential PET-MAD, with D3's dispersion, relaxed 32 placings of 2 pairs of endings, and has a work of separation of 3.78 J/m² for the first joined cell, against its own bare slabs", "TaP ends, before relaxing and in one cell of its face, in Ta, P at 0.9 Å, Ta at 2.8 Å", "LuMg ends, before relaxing and in one cell of its face, in Lu, Mg at 1.9 Å"], "other_endings": ["ranked 0.76 J/m² behind, before the first pair was started again, was the pair with LuMg ending in Mg, Lu at 1.9 Å", "only the first pair of endings was started again, so the others' values aren't given"], "bonding": "shortest distance across 2.60 Å (Lu–P, the film's atom first); contacts within 1.17 times their covalent radii and 0.7 Å of both atoms' shortest: Lu–P 21.8 per nm² at 2.60–3.12 Å, Lu–Ta 7.3 per nm² at 3.07 Å", "structure": {"cell_A": [[3.318, 6.635, 0.0], [-6.635, 3.318, 0.0], [0.0, 0.0, 40.32]], "symbols": "P Ta P Ta P Ta P Ta P Ta P Ta P Ta P Ta P Ta P Ta P Ta P Ta P Ta P Ta P Ta P Ta P Ta P Ta P Ta P Ta P Ta P Ta P Ta P Ta P Ta Mg Lu Mg Lu Mg Lu Mg Lu Mg Lu Mg Lu Mg Lu Mg Lu Mg Lu Mg Lu Mg Lu Mg Lu Mg Lu Mg Lu Mg Lu Mg Lu", "substrate_atoms": 50, "positions_from_the_learned_potential_A": [[-1.66, 4.96, 6.51], [-3.31, 3.3, 7.43], [-3.32, 4.97, 9.37], [-1.66, 3.31, 10.33], [-3.32, 3.32, 12.21], [-1.66, 4.98, 13.15], [-1.66, 3.32, 15.02], [-3.32, 4.98, 15.9], [0.0, 4.98, 18.63], [-4.98, 3.32, 17.74], [-1.66, 8.28, 6.51], [-3.31, 6.62, 7.43], [-3.32, 8.28, 9.37], [-1.66, 6.63, 10.33], [-3.32, 6.64, 12.21], [-1.66, 8.29, 13.15], [-1.66, 6.64, 15.02], [-3.32, 8.29, 15.9], [-3.32, 8.29, 18.63], [-1.66, 3.32, 17.74], [-4.97, 4.96, 6.51], [-3.31, 9.94, 7.43], [0.0, 1.65, 9.37], [-4.98, 3.31, 10.33], [0.0, 0.0, 12.21], [-4.98, 4.98, 13.15], [-4.98, 3.32, 15.02], [0.0, 1.66, 15.9], [0.0, 1.66, 18.63], [-4.98, 6.64, 17.74], [1.66, 4.96, 6.51], [0.01, 3.3, 7.43], [0.0, 4.97, 9.37], [-4.98, 6.63, 10.33], [0.0, 3.32, 12.21], [1.66, 4.98, 13.15], [-4.98, 6.64, 15.02], [0.0, 4.98, 15.9], [-3.32, 4.98, 18.63], [-1.66, 6.64, 17.74], [-1.66, 1.65, 6.51], [0.01, 6.62, 7.43], [0.0, 8.28, 9.37], [1.66, 6.63, 10.33], [0.0, 6.64, 12.21], [-1.66, 1.66, 13.15], [1.66, 6.64, 15.02], [-3.32, 1.66, 15.9], [-3.32, 1.66, 18.63], [1.66, 6.64, 17.74], [3.29, 6.62, 33.81], [0.8, 5.79, 31.91], [3.29, 6.62, 30.06], [0.8, 5.79, 28.24], [3.29, 6.62, 26.38], [0.8, 5.79, 24.53], [3.29, 6.62, 22.69], [0.8, 5.79, 20.92], [1.63, 3.3, 33.81], [-0.86, 2.47, 31.91], [1.63, 3.3, 30.06], [-0.86, 2.47, 28.24], [1.63, 3.3, 26.38], [-0.86, 2.47, 24.53], [1.63, 3.3, 22.69], [-0.86, 2.47, 20.92], [-0.03, 8.28, 33.81], [-2.52, 7.45, 31.91], [-0.03, 8.28, 30.06], [-2.52, 7.45, 28.24], [-0.03, 8.28, 26.38], [-2.52, 7.45, 24.53], [-0.03, 8.28, 22.69], [-2.52, 7.45, 20.92], [-1.69, 4.96, 33.81], [-4.18, 4.13, 31.91], [-1.69, 4.96, 30.06], [-4.18, 4.13, 28.24], [-1.69, 4.96, 26.38], [-4.18, 4.13, 24.53], [-1.69, 4.96, 22.69], [-4.18, 4.13, 20.92]], "relaxed_positions_A": [[-1.66, 4.96, 6.51], [-3.31, 3.3, 7.43], [-3.32, 4.97, 9.37], [-1.66, 3.31, 10.33], [-3.32, 3.32, 12.21], [-1.66, 4.98, 13.15], [-1.66, 3.32, 15.03], [-3.32, 4.98, 15.91], [-0.14, 4.89, 18.67], [-4.89, 3.27, 17.69], [-1.66, 8.28, 6.51], [-3.31, 6.62, 7.43], [-3.32, 8.28, 9.37], [-1.66, 6.63, 10.33], [-3.32, 6.64, 12.21], [-1.66, 8.29, 13.15], [-1.67, 6.63, 15.03], [-3.33, 8.29, 15.92], [-3.4, 8.44, 18.67], [-1.72, 3.24, 17.7], [-4.97, 4.96, 6.51], [-3.31, 9.94, 7.43], [0.0, 1.65, 9.37], [-4.98, 3.31, 10.33], [0.0, 0.0, 12.21], [-4.98, 4.98, 13.15], [-4.99, 3.32, 15.03], [0.01, 1.66, 15.92], [0.08, 1.51, 18.66], [-4.98, 6.63, 17.81], [1.66, 4.96, 6.51], [0.01, 3.3, 7.43], [0.0, 4.97, 9.37], [-4.98, 6.63, 10.33], [0.0, 3.32, 12.21], [1.66, 4.98, 13.15], [-4.98, 6.64, 15.06], [-0.0, 4.97, 15.92], [-3.19, 5.06, 18.67], [-1.6, 6.71, 17.7], [-1.66, 1.65, 6.51], [0.01, 6.62, 7.43], [0.0, 8.28, 9.37], [1.66, 6.63, 10.33], [0.0, 6.64, 12.21], [-1.66, 1.66, 13.15], [1.67, 6.63, 15.03], [-3.32, 1.66, 15.85], [-3.32, 1.65, 19.12], [1.57, 6.68, 17.69], [3.3, 6.62, 33.68], [0.82, 5.8, 31.78], [3.3, 6.63, 29.93], [0.81, 5.8, 28.12], [3.3, 6.63, 26.26], [0.8, 5.79, 24.43], [3.31, 6.63, 22.7], [1.2, 5.91, 20.64], [1.64, 3.31, 33.68], [-0.84, 2.48, 31.78], [1.64, 3.31, 29.93], [-0.84, 2.48, 28.12], [1.64, 3.31, 26.26], [-0.83, 2.47, 24.44], [1.64, 3.31, 22.57], [-0.91, 2.88, 20.64], [-0.02, 8.28, 33.68], [-2.5, 7.46, 31.78], [-0.01, 8.28, 29.93], [-2.5, 7.46, 28.12], [-0.01, 8.29, 26.26], [-2.52, 7.47, 24.44], [-0.01, 8.29, 22.56], [-2.43, 7.06, 20.64], [-1.68, 4.96, 33.68], [-4.16, 4.14, 31.78], [-1.67, 4.97, 29.93], [-4.16, 4.14, 28.12], [-1.67, 4.97, 26.26], [-4.15, 4.15, 24.43], [-1.67, 4.97, 22.7], [-4.55, 4.04, 20.64]], "largest_force_eV_per_A": 0.079}, "notes_on_the_results": {"warnings": ["TaP has few states at its Fermi level, which its faces, strain or doping can therefore move, and it's calculated without spin–orbit coupling.", "The joined cell has rearranged, moving an atom of Ta in TaP by 2.1 Å, and another search could end elsewhere.", "Alone, the slab of TaP has rearranged, moving an atom of Ta by 2.0 Å, much as in the joined cell. Its bare levels are that slab's, and the work is measured against it.", "The 4f electrons of Lu are held in the core, as for a trivalent atom. The earlier builds, which ran the first relaxations and any first HSE06 run, had pslibrary's PAW files with an added f projector that was set by agreement with VASP.", "The new slab is one more start, and not a search of the face's reconstructions, and the second joined cell is one more placing. A lower joined cell would have a higher work, and could have another line-up and dipole. The comparison with measurements had each search's own bare slabs and joined cell, so it doesn't test a work that is found this way.", "The pairs of endings were ranked before this one was started again, and another could come first if it were too. The standard errors don't allow for that, or for a tie between endings."]}, "run_times": ["structure search with the learned potential PET-MAD and D3 (82 atoms): 134 s on 16 vCPUs (AMD EPYC).", "r²SCAN+rVV10 relaxation of a slab in our DFT code, 4 runs (32 to 82 atoms): 49 to 303 s each on 16 vCPUs (AMD EPYC, Intel Xeon).", "r²SCAN+rVV10 single point of a slab in our DFT code, 2 runs (82 atoms): 271 to 279 s each on 60 vCPUs (AMD EPYC).", "r²SCAN+rVV10 relaxation of a slab in our DFT code (50 atoms): 38 s on 16 vCPUs (AMD EPYC).", "r²SCAN+rVV10 single point of a slab in our DFT code (50 atoms): 123 s on 16 vCPUs (Intel Xeon).", "r²SCAN+rVV10 single point of a slab in our DFT code, 2 runs (32 atoms): 73 to 313 s each on 16 vCPUs (AMD EPYC, Intel Xeon).", "r²SCAN+rVV10 single point of a slab in our DFT code, 4 runs (50 to 82 atoms): 67 to 378 s each on 16 vCPUs (AMD EPYC, Intel Xeon).", "r²SCAN+rVV10 single point of a slab in our DFT code (32 atoms): 43 s on 8 vCPUs (AMD EPYC).", "r²SCAN+rVV10 relaxation of a slab in our DFT code, 2 runs (50 to 82 atoms): 52 to 196 s each on 8 vCPUs (AMD EPYC).", "search of a film's placings with the learned potential PET-MAD and D3 (82 atoms): 45 s on 16 vCPUs (Intel Xeon)."]}